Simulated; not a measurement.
{"material": "amorphous SiO₂/largely crystalline HfO₂ with an oxide layer of 75% Sn and 25% Tc", "family": "dipole layers between amorphous silica and largely crystalline hafnia", "design": {"dopant": "Tc", "codopant": "Sn", "share": 75}, "added_cations_1e14_per_cm2": {"Sn": 5.44, "Tc": 1.81}, "method": "Learned potentials made this structure. NEP89 quenched the two films, and PET-MAD relaxed them, and then, with every mass set to 25 u, melted the middle of the stack at 5000 K, held it at 3200 K for 4.5 ps, cooled it to 1400 K in 9 ps and then to 100 K, and relaxed it. r²SCAN at 500 eV (PAW, Γ point, dipole correction) then relaxed it for up to 12 steps, towards 0.12 eV/Å. Atoms tagged 0 stayed where the potentials put them, and those tagged 2 moved as one body. The undoped stacks' and crystalline oxides' values were calculated beforehand in the DFT code, with the same PAW files. A threshold shift is the vacuum step of a blank, which is the same stack with a layer of HfO₂, less this stack's. In trials with Tc alone, no chain of bonds joined the silica to the hafnia in 8 of 11 cells. The shift of such a cell is that of two separate faces with the oxide between them, and not of a bonded gate stack.", "check_against_measurements": "This method missed its check: for six elements, differences between mean shifts were 0.32 V off, where 0.25 was allowed and predicting no change gives 0.44. That supports a large change's direction, and not its size. The other quantities are unchecked. No measured shift was compared for Sn. No measured shift was compared for Tc.", "limits": "There is no silicon channel, gate metal or fixed charge, and the layer was put at the interface by hand. The potentials have no explicit long-range electrostatics. PET-MAD's energies favour large dipoles more than r²SCAN's do, so it probably exaggerates differences between layers. The slab's free faces can set its gap. The melt's height is fixed by an assumed volume for each oxide, which the added thickness mostly repeats.", "note": "This is one small glass. Its step scatters from glass to glass by 0.6 to 1.2 V, depending on the layer, so only the mean of many is a prediction. A state's shares are as the DFT code divides it among the atoms, and another division would give other shares.", "zero_of_the_shifts": "The blank only adds HfO₂ to HfO₂, which should shift nothing, yet its vacuum step lies 0.26 ± 0.05 V from that of the stack with no layer, for an unknown cause. So the zero of these shifts is unsure by about that much, and those from the blank were mostly more negative than the measured ones.", "threshold_shift_of_all_cells_V": {"mean": 0.016, "standard_error": 0.079, "cells": 110, "mean_from_the_stack_with_no_layer": 0.303}, "r2SCAN": {"vacuum_step_hafnia_less_silica_eV": -2.697, "slab_gap_eV": 1.251, "highest_filled_state_shares": {"Si": 0.03, "O": 0.96, "Hf": 0.0, "Sn": 0.01, "Tc": 0.0}, "lowest_empty_state_shares": {"Si": 0.0, "O": 0.5, "Hf": 0.01, "Sn": 0.02, "Tc": 0.47}, "threshold_shift_V": 0.296, "largest_force_left_eV_per_angstrom": 0.082, "dopants": {"Sn": {"effective_coordination_number": 4.69, "oxygen_bond_angstrom": 2.001, "share_of_its_oxygens_on_Si": 0.46, "share_of_its_oxygens_on_Hf": 0.38}, "Tc": {"effective_coordination_number": 3.98, "oxygen_bond_angstrom": 1.734, "share_of_its_oxygens_on_Si": 0.22, "share_of_its_oxygens_on_Hf": 0.11}}, "Si_O_Si_bridges": 40, "oxygens_on_one_Si": 16, "O_O_bonds": 0}, "structure_from_the_learned_potentials": {"cell_angstrom": [10.5, 10.5, 30.0], "elements": "Si O O O O O Si Si Si O O Si O O O O Si O Si O O Si Si O O O Si O O Si O O Si Si O Si O Si O O Si Si Si O O O O O Si O O O O O O O O O Si O O O Si O Si O Si O O O Si O Hf Hf Hf O O O O O O O O O O O O Hf Hf Hf O O Hf Hf Hf O Hf Hf O Hf Hf O O O O O Hf O O O Hf Hf O Hf O O O Hf O Hf O O O O O O O O Hf O O O O O O Hf Hf Hf O Hf O O O O Sn O O O O O Sn O O O O O Tc O Sn O Sn Sn O O O O Tc O Sn O O", "tags": "111000101110100101011000000101000111100011001001010100101011011010010101222211222112211111121122212121211122111121112212211112222212212122211122111111111111111111111111111", "positions_angstrom": [[8.804, 5.658, 11.391], [8.973, 5.242, 9.823], [4.23, 10.453, 9.619], [1.648, 9.165, 5.562], [3.771, 7.743, 5.185], [7.476, 1.032, 5.825], [5.445, 7.41, 16.397], [8.667, 5.42, 8.239], [10.366, 9.282, 17.522], [8.132, 2.094, 12.308], [6.36, 3.804, 10.732], [5.131, 8.196, 5.972], [2.311, 0.48, 11.434], [7.151, 5.95, 8.119], [3.136, 3.356, 7.128], [5.0, 7.303, 11.82], [9.757, 3.975, 6.216], [9.401, 4.473, 12.396], [4.71, 3.02, 7.1], [4.374, 2.023, 11.176], [1.909, 4.548, 9.16], [0.182, 9.459, 6.178], [2.316, 7.725, 5.881], [6.136, 0.165, 7.848], [9.752, 8.157, 5.841], [8.655, 4.036, 7.405], [6.038, 0.501, 6.288], [0.909, 8.851, 11.832], [9.465, 2.635, 5.411], [2.598, 5.608, 10.231], [4.958, 1.707, 6.162], [1.26, 6.576, 5.462], [10.224, 6.617, 6.026], [3.878, 0.477, 11.133], [4.247, 6.354, 16.007], [5.592, 2.526, 10.183], [9.654, 7.007, 11.654], [5.891, 5.716, 7.13], [1.317, 1.88, 8.429], [0.708, 3.971, 6.933], [5.864, 10.399, 9.397], [0.68, 7.262, 12.088], [0.189, 0.71, 8.588], [9.818, 6.382, 7.598], [6.294, 7.205, 14.919], [0.458, 9.828, 7.754], [9.933, 0.17, 5.463], [6.547, 1.19, 10.123], [9.016, 1.282, 6.179], [3.781, 4.787, 10.892], [6.062, 6.858, 5.956], [0.037, 0.2, 10.099], [9.345, 1.273, 7.8], [4.539, 5.926, 8.021], [3.204, 7.092, 9.766], [2.402, 7.455, 7.491], [7.341, 6.009, 11.903], [9.585, 5.311, 5.288], [0.809, 10.428, 11.503], [1.49, 6.136, 11.278], [4.741, 8.423, 7.542], [4.7, 9.945, 12.106], [7.455, 8.19, 14.22], [5.104, 2.772, 8.644], [5.739, 8.716, 11.728], [5.697, 9.625, 5.465], [1.774, 3.389, 7.998], [10.347, 2.728, 10.812], [5.662, 4.224, 6.53], [7.143, 4.125, 15.717], [3.788, 7.325, 8.298], [6.341, 9.062, 10.212], [4.35, 4.508, 24.376], [7.85, 9.76, 24.394], [6.1, 1.843, 23.279], [7.85, 0.728, 23.001], [2.497, 9.942, 20.822], [4.252, 4.845, 19.128], [6.102, 8.466, 24.763], [4.351, 3.255, 22.791], [7.854, 8.51, 22.808], [7.883, 6.85, 19.573], [2.611, 7.394, 21.208], [6.098, 5.655, 24.808], [6.097, 0.409, 24.815], [9.631, 2.15, 21.118], [2.829, 1.199, 17.175], [0.868, 8.761, 20.69], [5.976, 6.064, 19.376], [2.663, 6.061, 19.619], [6.336, 6.602, 17.454], [4.35, 0.727, 22.994], [7.758, 3.497, 20.669], [0.804, 3.55, 20.633], [4.35, 9.762, 24.391], [0.85, 0.729, 22.994], [0.85, 4.509, 24.381], [9.856, 6.342, 19.238], [4.353, 8.507, 22.807], [7.369, 3.001, 17.31], [7.849, 4.508, 24.379], [9.321, 2.908, 17.09], [2.6, 0.412, 24.812], [4.338, 10.137, 19.171], [6.014, 7.384, 21.119], [2.568, 4.642, 21.051], [2.602, 7.098, 23.288], [9.597, 3.216, 24.754], [4.28, 7.355, 19.234], [0.896, 2.06, 19.201], [4.36, 3.52, 20.702], [2.72, 0.908, 19.41], [9.603, 8.468, 24.764], [7.766, 8.57, 20.664], [9.772, 7.368, 21.078], [9.531, 9.879, 20.592], [7.851, 5.983, 22.996], [9.6, 1.846, 23.283], [6.4, 1.187, 17.3], [9.602, 7.099, 23.289], [2.602, 5.656, 24.809], [2.623, 2.119, 21.086], [9.452, 4.627, 20.472], [0.973, 4.943, 19.074], [4.402, 2.128, 19.215], [2.602, 3.216, 24.746], [0.846, 3.256, 22.797], [9.601, 0.411, 24.816], [2.6, 1.845, 23.277], [7.85, 3.256, 22.794], [7.133, 4.288, 18.764], [9.6, 5.656, 24.809], [0.852, 5.981, 22.995], [4.561, 3.327, 16.182], [0.851, 8.506, 22.807], [9.707, 0.96, 19.37], [0.85, 9.763, 24.39], [6.101, 7.098, 23.287], [6.099, 3.214, 24.748], [4.354, 8.753, 20.698], [6.092, 2.123, 21.128], [6.118, 9.884, 21.074], [4.352, 5.981, 22.99], [2.6, 8.468, 24.761], [5.536, 5.072, 15.113], [9.524, 7.949, 17.877], [0.015, 0.84, 12.608], [1.116, 7.426, 19.208], [1.756, 3.597, 16.254], [6.098, 4.668, 20.997], [10.444, 7.377, 15.193], [10.437, 2.871, 14.121], [8.768, 7.266, 14.239], [1.045, 6.977, 13.661], [2.966, 1.807, 14.488], [10.296, 5.762, 16.352], [9.712, 2.597, 12.355], [6.96, 8.775, 12.821], [7.194, 9.877, 16.964], [9.238, 0.007, 17.467], [6.004, 0.763, 19.535], [5.493, 5.359, 11.655], [0.621, 8.975, 16.118], [7.827, 9.445, 15.195], [7.211, 9.612, 18.927], [5.394, 8.982, 16.66], [3.064, 2.452, 16.015], [0.83, 9.982, 18.71], [10.276, 3.921, 15.726], [5.018, 4.524, 13.394], [7.865, 1.879, 19.264]]}, "structure_after_r2SCAN": {"cell_angstrom": [10.5, 10.5, 30.0], "elements": "Si O O O O O Si Si Si O O Si O O O O Si O Si O O Si Si O O O Si O O Si O O Si Si O Si O Si O O Si Si Si O O O O O Si O O O O O O O O O Si O O O Si O Si O Si O O O Si O Hf Hf Hf O O O O O O O O O O O O Hf Hf Hf O O Hf Hf Hf O Hf Hf O Hf Hf O O O O O Hf O O O Hf Hf O Hf O O O Hf O Hf O O O O O O O O Hf O O O O O O Hf Hf Hf O Hf O O O O Sn O O O O O Sn O O O O O Tc O Sn O Sn Sn O O O O Tc O Sn O O", "tags": "111000101110100101011000000101000111100011001001010100101011011010010101222211222112211111121122212121211122111121112212211112222212212122211122111111111111111111111111111", "positions_angstrom": [[8.813, 5.605, 11.391], [8.97, 5.224, 9.823], [4.168, 10.508, 9.604], [1.648, 9.165, 5.562], [3.771, 7.743, 5.185], [7.476, 1.032, 5.825], [5.471, 7.784, 16.357], [8.667, 5.42, 8.239], [10.339, 9.623, 17.468], [7.854, 2.045, 12.799], [6.362, 3.793, 10.774], [5.131, 8.196, 5.972], [2.256, 0.531, 11.477], [7.151, 5.95, 8.119], [3.136, 3.356, 7.128], [5.043, 7.326, 11.884], [9.757, 3.975, 6.216], [9.381, 4.377, 12.375], [4.71, 3.02, 7.1], [4.334, 2.055, 11.178], [1.903, 4.538, 9.187], [0.182, 9.459, 6.178], [2.316, 7.725, 5.881], [6.136, 0.165, 7.848], [9.752, 8.157, 5.841], [8.655, 4.036, 7.405], [6.038, 0.501, 6.288], [0.857, 8.868, 11.851], [9.465, 2.635, 5.411], [2.616, 5.616, 10.228], [4.958, 1.707, 6.162], [1.26, 6.576, 5.462], [10.224, 6.617, 6.026], [3.82, 0.519, 11.124], [4.265, 6.762, 15.913], [5.569, 2.541, 10.189], [9.698, 6.917, 11.702], [5.891, 5.716, 7.13], [1.317, 1.88, 8.429], [0.708, 3.971, 6.933], [5.805, 10.421, 9.38], [0.707, 7.262, 12.115], [0.189, 0.71, 8.588], [9.818, 6.382, 7.598], [6.391, 7.538, 14.93], [0.458, 9.828, 7.754], [9.933, 0.17, 5.463], [6.496, 1.183, 10.152], [9.016, 1.282, 6.179], [3.83, 4.802, 10.847], [6.062, 6.858, 5.956], [0.024, 0.216, 10.103], [9.345, 1.273, 7.8], [4.539, 5.926, 8.021], [3.22, 7.105, 9.775], [2.402, 7.455, 7.491], [7.369, 5.996, 11.943], [9.585, 5.311, 5.288], [0.771, 10.439, 11.508], [1.568, 6.153, 11.336], [4.741, 8.423, 7.542], [4.614, 9.959, 12.082], [7.482, 8.569, 14.179], [5.104, 2.772, 8.644], [5.696, 8.772, 11.706], [5.697, 9.625, 5.465], [1.774, 3.389, 7.998], [9.493, 2.461, 10.733], [5.662, 4.224, 6.53], [7.118, 4.525, 15.702], [3.788, 7.325, 8.298], [6.243, 9.061, 10.173], [4.316, 4.948, 24.364], [7.817, 10.2, 24.382], [6.066, 2.284, 23.267], [7.816, 1.168, 22.99], [2.451, 10.368, 20.785], [4.224, 5.259, 19.132], [6.068, 8.906, 24.751], [4.318, 3.695, 22.779], [7.82, 8.95, 22.797], [7.849, 7.273, 19.584], [2.577, 7.828, 21.197], [6.064, 6.095, 24.796], [6.063, 0.849, 24.803], [9.604, 2.555, 21.084], [2.81, 1.619, 17.167], [0.829, 9.176, 20.674], [5.946, 6.48, 19.378], [2.624, 6.467, 19.624], [6.301, 6.973, 17.457], [4.316, 1.168, 22.982], [7.735, 3.901, 20.656], [0.772, 3.949, 20.618], [4.316, 10.202, 24.379], [0.816, 1.169, 22.983], [0.816, 4.949, 24.369], [9.81, 6.738, 19.256], [4.319, 8.947, 22.795], [7.334, 3.41, 17.3], [7.815, 4.948, 24.367], [9.272, 3.268, 17.076], [2.566, 0.852, 24.8], [4.312, 10.554, 19.159], [5.975, 7.818, 21.109], [2.537, 5.061, 21.051], [2.568, 7.538, 23.276], [9.563, 3.656, 24.742], [4.243, 7.768, 19.233], [0.867, 2.452, 19.179], [4.337, 3.943, 20.694], [2.693, 1.334, 19.394], [9.569, 8.908, 24.752], [7.729, 9.003, 20.65], [9.738, 7.795, 21.075], [9.494, 10.3, 20.554], [7.817, 6.423, 22.984], [9.566, 2.286, 23.271], [6.37, 1.59, 17.265], [9.568, 7.539, 23.277], [2.568, 6.096, 24.797], [2.591, 2.546, 21.066], [9.424, 5.041, 20.497], [0.939, 5.339, 19.076], [4.381, 2.542, 19.207], [2.568, 3.656, 24.735], [0.812, 3.696, 22.785], [9.568, 0.851, 24.804], [2.566, 2.285, 23.265], [7.816, 3.696, 22.782], [7.129, 4.693, 18.767], [9.566, 6.096, 24.797], [0.818, 6.421, 22.983], [4.469, 3.77, 16.213], [0.817, 8.946, 22.795], [9.676, 1.353, 19.303], [0.816, 10.203, 24.378], [6.067, 7.538, 23.275], [6.065, 3.654, 24.736], [4.313, 9.171, 20.682], [6.066, 2.539, 21.112], [6.093, 10.312, 21.054], [4.318, 6.421, 22.978], [2.566, 8.908, 24.749], [5.531, 5.462, 15.041], [9.509, 8.276, 17.821], [-0.104, 0.854, 12.576], [1.072, 7.824, 19.215], [1.669, 3.892, 16.008], [6.077, 5.084, 20.991], [10.49, 7.645, 15.178], [10.236, 2.843, 14.178], [8.862, 7.764, 14.17], [1.076, 7.032, 13.701], [3.126, 2.06, 14.476], [10.204, 5.984, 16.224], [9.406, 2.474, 12.406], [6.949, 8.981, 12.741], [7.162, 10.288, 16.914], [9.205, 0.346, 17.396], [5.979, 1.174, 19.505], [5.516, 5.387, 11.637], [0.631, 9.271, 16.087], [7.728, 9.882, 15.11], [7.178, 10.017, 18.89], [5.394, 9.354, 16.615], [3.045, 2.816, 15.948], [0.77, 10.355, 18.66], [10.146, 4.159, 15.56], [4.975, 4.69, 13.425], [7.835, 2.271, 19.243]]}, "run_times": ["melt and quench of 2 cells with the learned potential PET-MAD, 64 runs (171 atoms): 4,347 to 7,940 s each on 4 vCPUs (AMD EPYC).", "r²SCAN relaxation, 126 runs (171 atoms): 133 to 1,594 s each on 16 vCPUs (AMD EPYC, Intel Xeon).", "HSE06 single point, 4 runs (171 atoms): 742 to 1,314 s each on 16 vCPUs (AMD EPYC)."]}